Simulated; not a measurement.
{"formula": "LaRh2GaSi", "space_group": "I4mm", "property": "optical response and colour of a metal", "method": {"name": "r²SCAN", "program": "dft", "known_error": "In our tests on 21 metals, its reflectance near 633 nm missed the measured one by 4 percentage points in the median, but by 19 to 28 in copper, TiN and AuAl₂, and in an earlier test by 38 in VN."}, "notes": ["The spectrum is that of independent particles, without local fields or spin–orbit coupling. The free electrons' damping isn't calculated, but taken as 0.1 eV. The transitions between bands are smeared by 0.1 eV, and their lifetimes, which would smooth peaks and dips, are left out.", "A reflectance is a flat surface's at normal incidence, and the colour is that of its mirror reflection in daylight. They and ε are means over polarisations. The film is free-standing and has that mean ε, and the sunlight is AM1.5G. The sphere is far smaller than the wavelength, and a value for a range is a mean over photon energy. The dip is the lowest clear local minimum from 390 to 750 nm, and its place is only rough.", "r²SCAN misplaces the f levels of La, so the transitions from or to them are unreliable.", "The lowest plasmon is taken as the first energy at which ε₁ rises through zero with an ε₂ under 2, or under 5 if that zero is sharp. The strongest peak of energy loss can lie far higher. Over 8 eV ε₁ often grazes zero, so the plasmon can be many eV wide, and another zero could have counted. Its energy hasn't been tested against measurement."], "caution": "The crystal's structure or ground state is in some doubt; see the notes after the results.", "structure": {"cell": {"a": 4.197, "c": 10.369}, "sites": [["La", "2a", 0, 0, 0], ["Rh", "4b", 0, 0.5, 0.2416], ["Ga", "2a", 0, 0, 0.3718], ["Si", "2a", 0, 0, 0.6354]], "relaxed_in": "r²SCAN", "starting_structure": "a calculated one from the Open Quantum Materials Database"}, "values": {"unscreened_plasma_energy_of_free_electrons_eV": 4.36, "least_unscreened_plasma_energy_over_polarisations_eV": 3.42, "polarisation_of_plasmon_and_onset": "along c", "lowest_plasmon_eV": 14.28, "interband_onset_eV": null, "reflectance_percent": {"450 nm": 50, "550 nm": 43, "633 nm": 49, "650 nm": 49}, "permittivity_at_633_nm": {"ε1": 1.0, "ε2": 15}, "dip_in_reflectance": {"wavelength_nm": 540, "reflectance_percent": 43}, "interband_ε2": {"0.5 eV": 25, "0.75 eV": 32, "1 eV": 34, "1.25 eV": 22, "1.5 eV": 17, "2 eV": 15, "3 eV": 9.9, "5 eV": 8.4}, "colour_CIELAB": {"L*": 73, "a*": 5, "b*": -4, "C*": 6}, "sunlight_absorbed_by_an_opaque_piece_percent": 45, "daylight_through_a_10_nm_film_percent": 31, "width_of_hyperbolic_range_eV": 0.0, "absorption_of_a_small_sphere_in_water_um2_per_um3": {"400 to 700 nm": 18, "700 to 1350 nm": 7.0}, "mean_interband_ε2_from_800_to_2500_nm": 27}, "ground_state": {"method": "r²SCAN", "program": "dft", "energy_above_hull_meV_per_atom": 0, "magnetic_order": "none"}, "notes_on_the_results": {"notes": ["The free electrons' plasma energy is 4.36 eV (3.4 across c and 5.8 along c). The plasmon is given for light polarised along c, where the crystal conducts best. That polarisation's ε₁ first rises through zero at 2.22 eV, but with an ε₂ of 6.8 that is too damped to count as a plasmon. The lowest zero that is sharp, or has little loss, is the plasmon at 14.28 eV.", "Up to 8 eV, the mean ε₂ of the transitions between bands has local peaks of 35 at 0.9 eV and 7.0 at 6.7 eV. For light polarised along c, the ε₂ of the transitions between bands is already over 1 at 0.3 eV, the lowest energy that is looked at, so no onset is given. A clear window, in which it stays under 1 just above the plasmon, is looked for only where the plasmon lies under 5 eV.", "At 633 nm, by axis, ε is 2.8 + 18i across c and −2.5 + 8.9i along c. Depending on the polarisation, it reflects 50% across c and 47% along c, a contrast of 2 points by the unrounded values.", "Between 0.5 and 5 eV, a small sphere of it in water absorbs with its most prominent peak at 2.18 eV, where its cross-section for each volume is 17 μm² per μm³ and ε is −0.58 + 7.1i for the polarisation that absorbs most. By 5 eV that cross-section has risen further, to 45. The sphere's plasmon needs ε₁ near −3.5 and a small ε₂.", "From 2.53 eV to 3.71 eV, ε₁ is negative for one polarisation and positive for another, and that is the widest of several such stretches. But to count as hyperbolic it has to be larger in size than ε₂ in both, and no such range is 0.05 eV wide. Within that stretch it comes nearest at 2.89 eV, where ε is −3.8 + 12i across c and 2.6 + 8.3i along c.", "The remaining notes are on the crystal's structure and ground state.", "Learned potentials relaxed some other structures of this formula and put them higher, and DFT didn't calculate them, so one may still be lower."]}, "run_times": {"this_property": ["r²SCAN single point with independent-particle optics (5 atoms, 864 k-points, 50 empty bands, k·p interpolation between the k-points): 7.0 min on 4 vCPUs (AMD EPYC)."]}}